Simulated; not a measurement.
{"formula": "BaMgO2", "space_group": "Cmcm", "property": "orbital make-up of the electronic states", "method": {"name": "r²SCAN, with Löwdin's projections of the states", "program": "our DFT code", "known_error": "In our tests on 61 crystals, our DFT code and VASP agreed within 0.05 eV on a centre and 1 point on a share nine times in ten, but another choice of orbitals often changes a share by 10 to 60% of itself, and typically moves a centre by 0.1 eV, or by 0.3 for an early metal's d and 0.7 for a metal's p."}, "notes": ["Our DFT code projects the states on free atoms' orbitals, made orthogonal by Löwdin's method, and our own script averages over energy, so counts and shares are approximate.", "A shell's centre is the mean energy of the middle 80% of its filled states, over all its element's atoms, and its marks are the means around their 10% and 90% points. Its count includes its share of the bonds, so a formally empty shell has one too.", "What a shell has below the lowest energy that is counted, as in the 2s bands of N, O and F, is left out, so its count can be short.", "Energies are from the valence-band top, and states are counted down to −12 eV, or −17 for Ba 5p. A shell may have gaps between its marks, so its centre is a mean and needn't be a level. Weight in a distant band can pull a mark far out, and the centre too.", "The shares of the highest filled and the lowest empty state are means over any states that are degenerate with them. Those within 0.3 eV can differ, since a flatter band nearby can outweigh that state.", "The rest of the states lies in shells that aren't named, such as most elements' outer s, or in no orbital, as between the atoms. Most metals' empty p shells aren't projected on, so their neighbours' counts and shares take in part of that weight.", "The empty d shell of Ba is projected on for the shares, and not for the counts.", "The d shell of Ba is wide enough to take in part of the neighbours' states, so its weight in the filled states can be too high.", "These states are calculated without spin–orbit coupling, which would split Ba 5p.", "The remaining notes are on the crystal's structure and ground state.", "The gap in r²SCAN is typically 20 to 30% too narrow, by our tests."], "caution": "The crystal's structure or ground state is in some doubt; see the notes after the results.", "structure": {"cell": {"a": 3.484, "b": 12.075, "c": 5.985}, "sites": [["Ba", "4c", 0, 0.3717, 0.25], ["Mg", "4c", 0, 0.1039, 0.25], ["O", "4a", 0, 0, 0], ["O", "4c", 0, 0.6887, 0.25]], "relaxed_in": "r²SCAN", "starting_structure": "a calculated one from the Open Quantum Materials Database"}, "values": {"filled_shells": {"Ba 5p": {"electrons_per_atom": 6.0, "centre_eV": -10.71, "lower_mark_eV": -11.3, "upper_mark_eV": -10.0}, "O 2p": {"electrons_per_atom": 5.5, "centre_eV": -1.15, "lower_mark_eV": -2.5, "upper_mark_eV": -0.4}}, "shares_within_0.3_eV_of_the_valence_band_top_percent": {"O 2p": 94, "Ba 5d": 1, "the rest": 5}, "shares_within_0.3_eV_of_the_conduction_band_bottom_percent": {"Ba 5d": 93, "O 2p": 2, "the rest": 6}, "shares_of_the_highest_filled_state_percent": {"O 2p": 94, "Ba 5d": 1, "the rest": 5}, "shares_of_the_lowest_empty_state_percent": {"Ba 5d": 94, "the rest": 5}}, "ground_state": {"method": "r²SCAN", "program": "our DFT code", "energy_above_hull_meV_per_atom": 72, "magnetic_order": "none"}, "notes_on_the_results": {"notes": ["The highest energy at which Ba 5p holds most of the states is −9.96 eV, and the next band begins 6.55 eV above that.", "The remaining notes are on the crystal's structure and ground state.", "The crystal's relaxation began in space group Pnma with 16 atoms in the primitive cell, and ended within 0.03 Å of the higher symmetry of space group Cmcm.", "Another structure of this formula, one from the Materials Project in space group P3_121, lies 17 meV per atom below the crystal."]}, "run_times": {"this_property": ["Our DFT code, r²SCAN single point with density of states, 2 runs (8 atoms, 320 k-points, 2,890-point k-mesh for the density of states): 16 to 17 s each on 16 vCPUs (AMD EPYC).", "Of these, the runs added for the analysis of the shells (methods run: r²SCAN) used 4.3 vCPU-minutes.", "Of these, the runs added for the analysis of the band edges (methods run: r²SCAN) used 4.5 vCPU-minutes.", "A calculation may also rest on runs that weren't added for it."]}}